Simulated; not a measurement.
{"property": "core-level binding energies and their shifts (XPS)", "surface": "bare α-Al₂O₃(0001)", "species": "SiHCl3 (trichlorosilane), after a reaction on the surface. It is split into Cl2HSi (bonded to the surface's Al and O) and Cl (bonded to the surface's Al). Within the adsorbate 1 Si–Cl bond opened. Within the slab 2 Al–O bonds opened.", "series": ["Core levels of the products of the adsorption of the chlorosilanes on bare α-Al₂O₃(0001), changing the number of Cl", "Core levels of the products of the adsorption of SiHCl3 on bare oxides, changing the oxide", "Core levels of the products of the adsorption of SiHCl3 on α-Al₂O₃(0001), changing how the surface is ended"], "slab": "The slab was cut from the bulk crystal, with 4 Al–O₃–Al layers, of which the lowest is held. Its back is bare and relaxed. Here its cell has 56 Al, 84 O, Si, H and 3 Cl in all, on 1.37 nm², which makes 0.73 of the added species per nm².", "definition": "A binding energy is the energy that takes one electron out of that atom's core shell, with the other electrons relaxed and the nuclei held, as in the main line of an X-ray photoelectron spectrum (XPS). It counts from the clean face's vacuum level, with the substrate's own lines held where they are on the clean face, as spectra are aligned in practice. A measured spectrum counts from the sample's Fermi level, and so lies several eV lower, so it's the distances between the lines here, the substrate's included, that compare with one. A shift is this line less the other, so that a positive one is a higher binding energy. Its initial-state part is the change in the depth of the shell's Kohn–Sham level without a hole, and its final-state part is the rest, which is negative where the hole is better screened. Satellites, multiplets and vibrations are left out.", "method": "Plane-wave PAW DFT in VASP 6.6.1, in r²SCAN, HSE06 and PBEsol, all on that one structure, with a cutoff of 450 eV, real-space projectors, Gaussian smearing of 0.05 eV, the Γ point, and the Coulomb kernel cut off across the vacuum. The PAW files are Al_GW, O, Si_GW, H and Cl_GW. Each energy is the difference of two self-consistent total energies, with and without the hole (ΔSCF). The hole is spherical and has no spin, and the rest of the core is frozen. The runs have no spin. The electron leaves the slab. Our own classical correction turns the thin slab, with a hole in every cell, into a thick solid with one hole. It treats the hole as a charge in a layered dielectric (after Komsa and Pasquarello, Phys. Rev. Lett. 110, 095505, 2013), whose permittivity is the slab's own answer to a field in r²SCAN. With a hole the bands' fillings are held, with few or no empty bands, so VASP's warnings of too few bands and of their order are expected. The energy is minimised until a step gains under 3 meV, or for at most 16 steps (twice, if those still gain over 30), in PBEsol from the ground state's orbitals, and then in each other functional from the last one's. That aims at the state which grows out of the ground state, though where the hole pulls an empty level down, electrons can drift into it. Charges are Bader's, from critic2, and count the hole's own. They're only a rough guide to a shift, since a hole makes its atom's basin swell, and the border between two atoms of one element moves easily. So a species' gain of Bader electrons overstates what the hole draws from the slab, most of all where its atom is bonded to the surface. A bond here is a distance within about 0.4 Å of the sum of two covalent radii. For H that is 0.3 Å, so a line's fragment may be named without an H that bridges to the surface.", "scale": "The calculation gives only differences, so each functional is made to match one measured line of each element, which no shift depends on: Si 2p3/2 at 107.1 eV in SiH4 gas (our estimate from the 107.3 eV that Ozaki et al., 2016 give for Si 2p, which we take for the doublet's centre); Cl 2p3/2 at 207.39 eV in HCl gas (as given by Beach, 1985); O 1s at 539.9 eV in H2O gas (as given by Ozaki et al., 2016); Al 2p3/2 at 72.7 eV from the Fermi level in aluminium (as given by Preobrajenski et al., 2021), with HSE06 made to match r²SCAN on AlCl3 gas instead. ", "known_errors": "Our lab check was on OH, water and small molecules on oxides, half of them on TiO₂. r²SCAN missed 14 measured shifts between two lines of one element in one sample by 0.30 eV on average, or 11% of their mean size (HSE06 by 0.31 eV and PBEsol by 0.29 eV), and by 1.1 at most, and had the right sign in 14 of the 14 of 0.2 eV or more. It missed 4 distances between lines of unlike elements by 0.34 eV on average, or 0.16% (HSE06 by 0.26 eV and PBEsol by 0.53 eV), and by 0.5 at most. That met our own marks. It had no case like this one, with such a species on this sort of substrate, so these values' errors may be larger. The scale of Al is set in a metallic crystal, and carries over to other materials less well. On such scales r²SCAN's binding energies of gases were off from measurements by -0.1 to +0.1 eV for Sn, -1.2 to -0.3 eV for Ti, -1.1 to -0.3 eV for Cr, +0.3 to +0.4 eV for Fe and +0.2 to +0.9 eV for Co (at most 0.3%), and no other element was tested. A distance between such a line and another element's has that error too, and shifts between like compounds should be surer. On the molecules by which we chose the PAW files, r²SCAN's shifts differed on average from those of all-electron PySCF, whose whole core relaxes, by 0.18 eV for Si (7%; 6 molecules; 0.11 eV in the final-state part alone), 0.09 eV for Cl (3%; 7 molecules; 0.03 eV in the final-state part alone), 0.03 eV for O (2%; 8 molecules; 0.05 eV in the final-state part alone) and 0.15 eV for Al (6%; 6 molecules; 0.09 eV in the final-state part alone). In tests on a few insulators and semiconductors, a line moved by 0.03 eV on average and 0.16 at most with the holes twice as far apart, at the same coverage (21 holes, in PBEsol); by 0.03 eV on average and 0.10 at most with a thicker slab (9 holes, in PBEsol); by 0.01 eV on average and 0.08 at most with a finer k-mesh (15 holes, in PBEsol); by 0.03 eV on average and 0.13 at most with a cutoff of 600 eV and exact projectors (9 holes, in r²SCAN). Between our thin slabs of one compound, the distance of the substrate's own lines from each other varies by up to about 0.4 eV (0.7 in SrTiO₃). No shift of a surface species from a free molecule was checked against measurements, and such a one also has the error of the face's vacuum level. The lines are for this coverage, and include the field of the species in the other cells. In three PBEsol tests outside metals, a quarter of the coverage moved a line by 0.14 to 0.37 eV, or 14 to 27% of the species' change to the vacuum level. A line also depends on its structure: bonds 0.02 Å shorter moved one molecule's Hf 4f by 0.22 eV.", "substrate": {"about": "Its own lines are of a hole on one atom near the clean slab's middle, which is only 3 Å under its outermost atoms, moved by their initial-state shifts to the mean of that element's atoms there.", "binding_energy_eV": {"Al 2p3/2": {"r²SCAN": 78.69, "HSE06": 78.57, "PBEsol": 78.47}, "O 1s": {"r²SCAN": 535.34, "HSE06": 535.24, "PBEsol": 535.46}}, "electronic_permittivity_in_the_slab's_middle_in_r²SCAN": 3.2, "change_of_the_vacuum_level_from_the_clean_face's_in_r²SCAN_eV": 0.27}, "lines": [{"line": "Si 2p3/2", "atom": "Si1", "which_is": "Si in Cl2HSi, bonded to H and 2 Cl, and to O of the surface", "atoms_like_it_with_itself": 1, "bond_lengths_ang": {"H": [1.46], "Cl": [2.14, 2.15], "surface O": [1.58]}, "height_over_the_clean_face's_outermost_heavy_atom_ang": 2.3, "binding_energy_eV": {"r²SCAN": 108.48, "HSE06": 108.56, "PBEsol": 108.28}, "shifts": [{"from": "free SiHCl3's Si bonded to H and 3 Cl", "eV": {"r²SCAN": -1.07, "HSE06": -1.04, "PBEsol": -1.1}, "initial-state_part_in_r²SCAN_eV": -0.15, "final-state_part_in_r²SCAN_eV": -0.92}], "in_r²SCAN": {"bader_charge_without_and_with_the_hole_e": [2.88, 2.35], "species'_gain_of_bader_electrons_with_the_hole": 0.35, "correction_for_the_hole's_images_already_included_eV": 2.49}}, {"line": "Cl 2p3/2", "atom": "Cl2", "which_is": "Cl in Cl2HSi, bonded to Si, and to Al of the surface", "atoms_like_it_with_itself": 2, "bond_lengths_ang": {"Si": [2.14], "surface Al": [2.53]}, "height_over_the_clean_face's_outermost_heavy_atom_ang": 2.5, "binding_energy_eV": {"r²SCAN": 205.94, "HSE06": 205.92, "PBEsol": 205.86}, "shifts": [{"from": "free SiHCl3's Cl bonded to Si", "eV": {"r²SCAN": -0.67, "HSE06": -0.68, "PBEsol": -0.73}, "initial-state_part_in_r²SCAN_eV": 0.53, "final-state_part_in_r²SCAN_eV": -1.2}], "in_r²SCAN": {"bader_charge_without_and_with_the_hole_e": [-0.77, -0.02], "species'_gain_of_bader_electrons_with_the_hole": 0.17, "range_of_the_like_atoms'_initial-state_shifts_from_this_one_eV": [0.0, 0.21], "correction_for_the_hole's_images_already_included_eV": 2.49}}, {"line": "Cl 2p3/2", "atom": "Cl3", "which_is": "Cl, bonded to Al of the surface", "atoms_like_it_with_itself": 1, "bond_lengths_ang": {"surface Al": [2.15]}, "height_over_the_clean_face's_outermost_heavy_atom_ang": 2.8, "binding_energy_eV": {"r²SCAN": 203.53, "HSE06": 203.5, "PBEsol": 203.58}, "shifts": [{"from": "free SiHCl3's Cl bonded to Si", "eV": {"r²SCAN": -3.07, "HSE06": -3.09, "PBEsol": -3.01}, "initial-state_part_in_r²SCAN_eV": -2.19, "final-state_part_in_r²SCAN_eV": -0.88}], "in_r²SCAN": {"bader_charge_without_and_with_the_hole_e": [-0.83, 0.02], "species'_gain_of_bader_electrons_with_the_hole": 0.12, "correction_for_the_hole's_images_already_included_eV": 2.54}}, {"line": "O 1s", "atom": "O4", "which_is": "surface O bonded to Al, and to Si of the species", "atoms_like_it_with_itself": 1, "bond_lengths_ang": {"Al": [1.84], "species Si": [1.58]}, "height_over_the_clean_face's_outermost_heavy_atom_ang": 1.0, "binding_energy_eV": {"r²SCAN": 536.82, "HSE06": 536.74, "PBEsol": 536.85}, "shifts": [{"from": "the substrate's own line", "eV": {"r²SCAN": 1.48, "HSE06": 1.5, "PBEsol": 1.38}, "initial-state_part_in_r²SCAN_eV": 1.35, "final-state_part_in_r²SCAN_eV": 0.13}], "in_r²SCAN": {"bader_charge_without_and_with_the_hole_e": [-1.6, -0.91], "correction_for_the_hole's_images_already_included_eV": 2.39}}, {"line": "Al 2p3/2", "atom": "Al5", "which_is": "surface Al bonded to 3 O, and to Cl of the species", "atoms_like_it_with_itself": 3, "bond_lengths_ang": {"O": [1.7, 1.71, 1.72], "species Cl": [2.37]}, "height_over_the_clean_face's_outermost_heavy_atom_ang": 0.2, "binding_energy_eV": {"r²SCAN": 78.96, "HSE06": 78.9, "PBEsol": 78.81}, "shifts": [{"from": "the substrate's own line", "eV": {"r²SCAN": 0.27, "HSE06": 0.33, "PBEsol": 0.33}, "initial-state_part_in_r²SCAN_eV": -0.03, "final-state_part_in_r²SCAN_eV": 0.3}], "in_r²SCAN": {"bader_charge_without_and_with_the_hole_e": [2.46, 2.89], "range_of_the_like_atoms'_initial-state_shifts_from_this_one_eV": [-0.25, 0.09], "correction_for_the_hole's_images_already_included_eV": 2.25}}, {"line": "Al 2p3/2", "atom": "Al6", "which_is": "surface Al bonded to 5 O", "atoms_like_it_with_itself": 2, "bond_lengths_ang": {"O": [1.78, 1.84, 1.85, 1.86, 1.89]}, "height_over_the_clean_face's_outermost_heavy_atom_ang": -1.5, "binding_energy_eV": {"r²SCAN": 78.88, "HSE06": 78.79, "PBEsol": 78.69}, "shifts": [{"from": "the substrate's own line", "eV": {"r²SCAN": 0.19, "HSE06": 0.22, "PBEsol": 0.22}, "initial-state_part_in_r²SCAN_eV": 0.06, "final-state_part_in_r²SCAN_eV": 0.13}], "in_r²SCAN": {"bader_charge_without_and_with_the_hole_e": [2.5, 2.96], "correction_for_the_hole's_images_already_included_eV": 2.13}}], "agreement_of_the_functionals": {"shifts_whose_sign_they_agree_on": 6, "shifts_whose_sign_they_disagree_on": 0, "their_mean_span": "0.07 eV, or 6% of the shifts' mean size"}, "clean_face's_top_atoms'_binding_energies_in_r²SCAN_eV": ["Al bonded to 3 O, 0.0 Å deep: 79.04", "O bonded to 3 Al, 0.1 Å deep: 535.48", "Al bonded to 6 O, 1.0 Å deep: 78.19", "Al bonded to 6 O, 1.3 Å deep: 78.65"], "structure": {"about": "In Å, with z along the outward normal. The atoms with lines are numbered, and the rest of the species and the slab's nearest atoms follow.", "cell_ang": [[12.576, 0.0, 0.0], [-6.288, 10.891, 0.0], [0.0, 0.0, 21.0]], "atoms": ["Si1 0.00 0.00 0.00", "Cl2 -0.52 -2.06 0.21", "Cl3 -2.88 1.75 0.49", "O4 -0.46 0.85 -1.25", "Al5 2.73 -0.11 -2.07", "Al6 0.07 -0.77 -3.83", "H -0.36 0.49 1.33", "Cl 2.14 -0.07 0.22", "O 4.29 -0.68 -2.43", "O 2.44 1.53 -2.46", "O 1.40 -1.10 -2.53", "O 0.49 -2.28 -4.67", "O -1.06 -1.51 -2.58", "Al -2.13 1.58 -1.52", "O -1.49 -0.17 -4.62", "O 1.19 0.53 -4.56", "Al -0.81 -3.13 -2.06", "Al 1.87 -2.70 -3.31", "Al -2.61 -1.08 -3.32", "O -2.99 0.43 -2.48", "Al 1.04 2.05 -3.40", "O -2.01 3.05 -2.42", "O 2.97 -1.74 -4.58", "O 4.05 0.90 -4.58", "Al 5.44 0.41 -3.28", "O 0.58 3.45 -2.40", "O 3.37 -3.10 -2.41", "O 5.05 1.94 -2.41", "Al -0.86 -3.26 -5.47", "O -2.35 -2.59 -4.61", "Al 4.55 -2.17 -3.56", "Al 3.68 2.49 -3.57"]}, "run_times": ["the ground state of a slab in VASP, in PBEsol and then r²SCAN and then HSE06, with its answer to a field (145 atoms): 1,893 s on 16 vCPUs (AMD EPYC).", "a core hole of a slab in VASP, in PBEsol and then r²SCAN and then HSE06, 6 runs (145 atoms): 718 to 1,380 s each on 16 vCPUs (AMD EPYC)."]}